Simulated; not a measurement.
{"series": "A free film of a compound in the phase polar orthorhombic (Pca2₁) with (011) faces, 8 layers of cations thick, at its crystal's own lattice, with 3 × (HF taken up) on each face of the cell", "what_changes": "the compound", "about": "These values are gathered from the members' own records, and the series may have further members that aren't given here. A pair of members is compared in the methods that have both. The methods disagree on it if two put it in opposite orders, each by more than any stated margin, and it's otherwise too close to tell if one is within that margin. Signs are counted likewise. A percentage is null where the mean size is within the margin. Agreement between methods doesn't show that they're right.", "quantities": [{"quantity": "the film's energy over the compound's usual crystal, against free HF at 0 K, in meV per cation", "methods_and_checks": ["Single points, in VASP unless another code is named, on r²SCAN+rVV10 structures that the learned potential PET-MAD searched, at 0 K with static nuclei. One-shot HSE06 is HSE06's energy and levels on r²SCAN+rVV10's orbitals, without self-consistency. It hasn't been checked against measurements. A search with twice the effort, from another seed, found a lower form, by over 0.02 J/m², in 3 of 34 films with an ending or moved ions that keep their phase. The largest gain was 0.09 J/m², or 8% of their mean surface energy. The records give the forms so found, but a film with no such start may have missed as much."], "members": [{"member": "HfO2", "note": "Its faces have over 11 μC/cm² of uncancelled charge. The bare film that its change counts from is only metastable, 0.36 J/m² over one that has left the phase, in r²SCAN+rVV10.", "r²SCAN+rVV10": -143.9, "r²SCAN": -162.6, "PBEsol": -142.9, "LDA": -215.5, "one-shot HSE06": -127.7}, {"member": "ZrO2", "note": "Its faces have over 11 μC/cm² of uncancelled charge. The bare film that its change counts from is only metastable, 0.37 J/m² over one that has left the phase, in r²SCAN+rVV10.", "r²SCAN+rVV10": -169.3, "r²SCAN": -186.5, "PBEsol": -164.6, "LDA": -235.8, "one-shot HSE06": -152.0}, {"member": "Hf0.5Zr0.5O2", "note": "Its faces have over 11 μC/cm² of uncancelled charge. The bare film that its change counts from is only metastable, 0.35 J/m² over one that has left the phase, in r²SCAN+rVV10.", "r²SCAN+rVV10": -159.5, "r²SCAN": -177.3, "PBEsol": -156.4, "LDA": -228.5, "one-shot HSE06": -142.5}], "agreement": {"margin": 3.0, "all methods": {"on_each_member's_sign": {"agree": 3, "disagree": 0}, "on_each_pair's_order": {"agree": 3, "disagree": 0}}, "r²SCAN against r²SCAN+rVV10": {"on_each_member's_sign": {"agree": 3, "disagree": 0}, "on_each_pair's_order": {"agree": 3, "disagree": 0}, "mean_difference": -17.9, "mean_absolute_difference_as_percent_of_the_mean_size": 11.4, "mean_absolute_difference_in_changes_between_members_as_percent_of_their_mean_size": 5.9}, "PBEsol against r²SCAN+rVV10": {"on_each_member's_sign": {"agree": 3, "disagree": 0}, "on_each_pair's_order": {"agree": 3, "disagree": 0}, "mean_difference": 2.93, "mean_absolute_difference_as_percent_of_the_mean_size": 1.9, "mean_absolute_difference_in_changes_between_members_as_percent_of_their_mean_size": 14.6}, "LDA against r²SCAN+rVV10": {"on_each_member's_sign": {"agree": 3, "disagree": 0}, "on_each_pair's_order": {"agree": 3, "disagree": 0}, "mean_difference": -69.0, "mean_absolute_difference_as_percent_of_the_mean_size": 43.8, "mean_absolute_difference_in_changes_between_members_as_percent_of_their_mean_size": 20.1}, "one-shot HSE06 against r²SCAN+rVV10": {"on_each_member's_sign": {"agree": 3, "disagree": 0}, "on_each_pair's_order": {"agree": 3, "disagree": 0}, "mean_difference": 16.8, "mean_absolute_difference_as_percent_of_the_mean_size": 10.7, "mean_absolute_difference_in_changes_between_members_as_percent_of_their_mean_size": 4.3}}}, {"quantity": "the film's gap, in eV", "methods_and_checks": ["Single points, in VASP unless another code is named, on r²SCAN+rVV10 structures that the learned potential PET-MAD searched, at 0 K with static nuclei. One-shot HSE06 is HSE06's energy and levels on r²SCAN+rVV10's orbitals, without self-consistency. The crystals' ionisation energies in HSE06, one-shot or self-consistent, against 9 from photoemission on oxides and GaN: 7% off on average (our mark is 10%), and 3 are too large in size; the changes between them are 71% off (mark 50%), and 24 of 27 go the right way. This missed our marks. A search with twice the effort, from another seed, found a lower form, by over 0.02 J/m², in 3 of 34 films with an ending or moved ions that keep their phase. The largest gain was 0.09 J/m², or 8% of their mean surface energy. The records give the forms so found, but a film with no such start may have missed as much. With hydrogen on the faces, the levels depend on which of several nearly tied arrangements is lowest. In 33 of our first 94 watered films with several forms, those within 0.1 eV of each other differed by over 0.5 eV in the vacuum's step, and by up to 1.9 eV, or 30% of an ionisation energy. One-shot gaps are wider than self-consistent ones by 10% in TiO2, 32% in CeO2, and within 5% of them in our other compounds that had both."], "members": [{"member": "HfO2", "note": "Its faces have over 11 μC/cm² of uncancelled charge. The bare film that its change counts from is only metastable, 0.36 J/m² over one that has left the phase, in r²SCAN+rVV10.", "r²SCAN+rVV10": 3.46, "one-shot HSE06": 4.75}, {"member": "ZrO2", "note": "Its faces have over 11 μC/cm² of uncancelled charge. The bare film that its change counts from is only metastable, 0.37 J/m² over one that has left the phase, in r²SCAN+rVV10.", "r²SCAN+rVV10": 3.32, "one-shot HSE06": 4.57}, {"member": "Hf0.5Zr0.5O2", "note": "Its faces have over 11 μC/cm² of uncancelled charge. The bare film that its change counts from is only metastable, 0.35 J/m² over one that has left the phase, in r²SCAN+rVV10.", "r²SCAN+rVV10": 3.35, "one-shot HSE06": 4.62}], "agreement": {"margin": 0.05, "one-shot HSE06 against r²SCAN+rVV10": {"on_each_member's_sign": {"agree": 3, "disagree": 0}, "on_each_pair's_order": {"agree": 2, "disagree": 0, "too_close_to_tell": 1}, "mean_difference": 1.27, "mean_absolute_difference_as_percent_of_the_mean_size": 37.6, "mean_absolute_difference_in_changes_between_members_as_percent_of_their_mean_size": 28.6}}}, {"quantity": "the energy of the change from the bare film, against free HF at 0 K, in eV for each (HF taken up)", "methods_and_checks": ["Single points, in VASP unless another code is named, on r²SCAN+rVV10 structures that the learned potential PET-MAD searched, at 0 K with static nuclei. One-shot HSE06 is HSE06's energy and levels on r²SCAN+rVV10's orbitals, without self-consistency. It hasn't been checked against measurements. A search with twice the effort, from another seed, found a lower form, by over 0.02 J/m², in 3 of 34 films with an ending or moved ions that keep their phase. The largest gain was 0.09 J/m², or 8% of their mean surface energy. The records give the forms so found, but a film with no such start may have missed as much."], "members": [{"member": "HfO2", "note": "Its faces have over 11 μC/cm² of uncancelled charge. The bare film that its change counts from is only metastable, 0.36 J/m² over one that has left the phase, in r²SCAN+rVV10.", "r²SCAN+rVV10": -2.169, "r²SCAN": -2.057, "PBEsol": -1.896, "LDA": -2.234, "one-shot HSE06": -1.869}, {"member": "ZrO2", "note": "Its faces have over 11 μC/cm² of uncancelled charge. The bare film that its change counts from is only metastable, 0.37 J/m² over one that has left the phase, in r²SCAN+rVV10.", "r²SCAN+rVV10": -2.069, "r²SCAN": -1.961, "PBEsol": -1.817, "LDA": -2.154, "one-shot HSE06": -1.805}, {"member": "Hf0.5Zr0.5O2", "note": "Its faces have over 11 μC/cm² of uncancelled charge. The bare film that its change counts from is only metastable, 0.35 J/m² over one that has left the phase, in r²SCAN+rVV10.", "r²SCAN+rVV10": -2.115, "r²SCAN": -2.005, "PBEsol": -1.853, "LDA": -2.189, "one-shot HSE06": -1.832}], "agreement": {"margin": 0.03, "all methods": {"on_each_member's_sign": {"agree": 3, "disagree": 0}, "on_each_pair's_order": {"agree": 2, "disagree": 0, "too_close_to_tell": 1}}, "r²SCAN against r²SCAN+rVV10": {"on_each_member's_sign": {"agree": 3, "disagree": 0}, "on_each_pair's_order": {"agree": 3, "disagree": 0}, "mean_difference": 0.11, "mean_absolute_difference_as_percent_of_the_mean_size": 5.2, "mean_absolute_difference_in_changes_between_members_as_percent_of_their_mean_size": 4.0}, "PBEsol against r²SCAN+rVV10": {"on_each_member's_sign": {"agree": 3, "disagree": 0}, "on_each_pair's_order": {"agree": 3, "disagree": 0}, "mean_difference": 0.262, "mean_absolute_difference_as_percent_of_the_mean_size": 12.4, "mean_absolute_difference_in_changes_between_members_as_percent_of_their_mean_size": 21.0}, "LDA against r²SCAN+rVV10": {"on_each_member's_sign": {"agree": 3, "disagree": 0}, "on_each_pair's_order": {"agree": 3, "disagree": 0}, "mean_difference": -0.0747, "mean_absolute_difference_as_percent_of_the_mean_size": 3.5, "mean_absolute_difference_in_changes_between_members_as_percent_of_their_mean_size": 20.0}, "one-shot HSE06 against r²SCAN+rVV10": {"on_each_member's_sign": {"agree": 3, "disagree": 0}, "on_each_pair's_order": {"agree": 2, "disagree": 0, "too_close_to_tell": 1}, "mean_difference": 0.282, "mean_absolute_difference_as_percent_of_the_mean_size": 13.3, "mean_absolute_difference_in_changes_between_members_as_percent_of_their_mean_size": 36.0}}}, {"quantity": "the vacuum's level beside the polarisation's negative face, over that beside its positive one, in eV", "methods_and_checks": ["Single points, in VASP unless another code is named, on r²SCAN+rVV10 structures that the learned potential PET-MAD searched, at 0 K with static nuclei. One-shot HSE06 is HSE06's energy and levels on r²SCAN+rVV10's orbitals, without self-consistency. It hasn't been checked against measurements. A search with twice the effort, from another seed, found a lower form, by over 0.02 J/m², in 3 of 34 films with an ending or moved ions that keep their phase. The largest gain was 0.09 J/m², or 8% of their mean surface energy. The records give the forms so found, but a film with no such start may have missed as much. With hydrogen on the faces, the levels depend on which of several nearly tied arrangements is lowest. In 33 of our first 94 watered films with several forms, those within 0.1 eV of each other differed by over 0.5 eV in the vacuum's step, and by up to 1.9 eV, or 30% of an ionisation energy."], "members": [{"member": "HfO2", "note": "Its faces have over 11 μC/cm² of uncancelled charge. The bare film that its change counts from is only metastable, 0.36 J/m² over one that has left the phase, in r²SCAN+rVV10.", "r²SCAN+rVV10": 1.75, "r²SCAN": 1.75, "PBEsol": 1.53, "LDA": 1.49}, {"member": "ZrO2", "note": "Its faces have over 11 μC/cm² of uncancelled charge. The bare film that its change counts from is only metastable, 0.37 J/m² over one that has left the phase, in r²SCAN+rVV10.", "r²SCAN+rVV10": 1.36, "r²SCAN": 1.36, "PBEsol": 1.17, "LDA": 1.17}, {"member": "Hf0.5Zr0.5O2", "note": "Its faces have over 11 μC/cm² of uncancelled charge. The bare film that its change counts from is only metastable, 0.35 J/m² over one that has left the phase, in r²SCAN+rVV10.", "r²SCAN+rVV10": 1.58, "r²SCAN": 1.58, "PBEsol": 1.37, "LDA": 1.35}], "agreement": {"margin": 0.05, "all methods": {"on_each_member's_sign": {"agree": 3, "disagree": 0}, "on_each_pair's_order": {"agree": 3, "disagree": 0}}, "r²SCAN against r²SCAN+rVV10": {"on_each_member's_sign": {"agree": 3, "disagree": 0}, "on_each_pair's_order": {"agree": 3, "disagree": 0}, "mean_difference": 0.0, "mean_absolute_difference_as_percent_of_the_mean_size": 0.0, "mean_absolute_difference_in_changes_between_members_as_percent_of_their_mean_size": 0.0}, "PBEsol against r²SCAN+rVV10": {"on_each_member's_sign": {"agree": 3, "disagree": 0}, "on_each_pair's_order": {"agree": 3, "disagree": 0}, "mean_difference": -0.207, "mean_absolute_difference_as_percent_of_the_mean_size": 13.2, "mean_absolute_difference_in_changes_between_members_as_percent_of_their_mean_size": 7.7}, "LDA against r²SCAN+rVV10": {"on_each_member's_sign": {"agree": 3, "disagree": 0}, "on_each_pair's_order": {"agree": 3, "disagree": 0}, "mean_difference": -0.227, "mean_absolute_difference_as_percent_of_the_mean_size": 14.5, "mean_absolute_difference_in_changes_between_members_as_percent_of_their_mean_size": 17.9}}}, {"quantity": "the polar shift in the film's middle, as a percentage of the crystal's", "methods_and_checks": ["Single points, in VASP unless another code is named, on r²SCAN+rVV10 structures that the learned potential PET-MAD searched, at 0 K with static nuclei. One-shot HSE06 is HSE06's energy and levels on r²SCAN+rVV10's orbitals, without self-consistency. It hasn't been checked against measurements. A search with twice the effort, from another seed, found a lower form, by over 0.02 J/m², in 3 of 34 films with an ending or moved ions that keep their phase. The largest gain was 0.09 J/m², or 8% of their mean surface energy. The records give the forms so found, but a film with no such start may have missed as much. With hydrogen on the faces, the levels depend on which of several nearly tied arrangements is lowest. In 33 of our first 94 watered films with several forms, those within 0.1 eV of each other differed by over 0.5 eV in the vacuum's step, and by up to 1.9 eV, or 30% of an ionisation energy."], "members": [{"member": "HfO2", "note": "Its faces have over 11 μC/cm² of uncancelled charge. The bare film that its change counts from is only metastable, 0.36 J/m² over one that has left the phase, in r²SCAN+rVV10.", "r²SCAN+rVV10": 66.0}, {"member": "ZrO2", "note": "Its faces have over 11 μC/cm² of uncancelled charge. The bare film that its change counts from is only metastable, 0.37 J/m² over one that has left the phase, in r²SCAN+rVV10.", "r²SCAN+rVV10": 64.0}, {"member": "Hf0.5Zr0.5O2", "note": "Its faces have over 11 μC/cm² of uncancelled charge. The bare film that its change counts from is only metastable, 0.35 J/m² over one that has left the phase, in r²SCAN+rVV10.", "r²SCAN+rVV10": 65.0}]}]}